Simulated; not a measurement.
{"material": "amorphous TiO₂", "defect": "As in place of Ti", "method": "These results are calculated by density functional theory, in the hybrid HSE06 unless a key names another functional. The film is modelled by 6 periodic cells, with no surface, which were chosen from 8 for a low energy and a wide gap. First the learned potential PET-MAD-S 1.6 quenched them from the melt at about 50 K/ps, with springs to keep hot anions from pairing. r²SCAN then aged each by keeping whichever of over 100 local disturbances lowered it, and r²SCAN+rVV10 relaxed it to zero stress. Plain r²SCAN then relaxed its atoms once more. Each site is a random Ti atom of a cell. The film only relaxes about the defect, and isn't melted or annealed with it, so an impurity that was there during growth may be bonded otherwise. Our plane-wave PAW DFT code relaxed each charge at fixed volume and spin, first in r²SCAN (500 eV) from distorted starts and from the neighbouring charges' structures, and then in HSE06 (450 eV) from the best of those, at Γ. Spin–orbit coupling and zero-point motion are left out. Charged cells have Kumagai and Oba's correction, and vertical levels that of Gake et al., both in our own code, with the film's dielectric constants from perturbation theory in r²SCAN, at Γ in one to three of its cells.", "known_error": "In our tests, mostly on vacancies, H and main-group guests in oxides and nitrides, a site's thermodynamic level in HSE06 moved by 0.05 eV in VASP at the same structures (root mean square), by 0.2 in a cell four times as large, and by 0.2 with 60% more starts, which moved a mean of six sites by 0.1. Most hardly moved, and a few by 1 eV or more. Those starts moved HSE06's vertical levels by 0.4 eV, and formation energies in both HSE06 and r²SCAN by 0.2, apart from two sites in Si₃N₄. Where we compared them, HSE06's gaps of such cells lay from about 1.5 eV under measured ones (SiO₂ and AlN) to about 1 over (Nb₂O₅), so whether a level near an edge is in a real film's gap isn't settled.", "check_against_measurements": "In HSE06, eleven vertical levels in amorphous oxides were 0.9 eV from measured absorption, photoemission and detrapping energies (root mean square), which misses our bar of 0.6, though an absorption also has the attraction that these leave out. The error in a change was 1.2 eV, against 2.1 for predicting none. HSE06's thermodynamic levels in two silicate glasses failed against redox potentials in melts: under 80% of pairs were in order, and changes were worse than predicting none. A melt compensates each charge and these cells don't, and the errors follow the defect's charge, by about 1 eV for each unit.", "definitions": "A level is the Fermi level at which two relaxed charges are equal in energy, whatever barrier lies between them. A vertical level keeps the atoms of its first charge, and has no attraction between electron and hole. Each method's edges are its own highest filled and lowest empty levels of the same cell with nothing added. They can be tail states, and they and the film's own traps can lie on the miscoordinated atoms that a fast quench leaves. U is the level at which a charge gains an electron less that at which it loses one. It is given only at sites where every carrier is on or beside the defect, and the spin on the As changes in both steps with no bond between anions made or broken, so its mean needn't be the difference of the mean levels. A carrier counts as spread if under about half of it lies in a sphere of 15 atoms' volume. So small a cell can't hold a shallow, hydrogen-like state. A state with no unpaired electron is spin-restricted. Each method has its own state of each charge, which is the lowest that it found, except that one with a spread carrier has to be 0.7 eV lower to count, and one with a carrier trapped elsewhere 0.5 eV. Charges that weren't tried can be lower, as the film itself can trap further carriers. A bond is any contact within 0.45 Å of the covalent radii's sum that no third atom bridges at over 80°. Formation energies have the Fermi level at the method's own valence edge, and exchange atoms with black As and ω-Ti. They leave out what the glass itself gained, where undoing the defect shows a gain. If the As held all the change, its formal valence would be the charge plus 4. An atom's spin or share is that in its Voronoi cell.", "charges_tried": ["+1", "0", "−1"], "site": "3 of 6", "place_angstrom": [2.47, 10.56, 0.81], "bonds_of_the_Ti_that_was_there_in_r2scan": "O at 1.91, O at 1.91, O at 1.91, O at 1.94, O at 2.07, O at 2.07 Å", "the_host_cells_atoms_by_number_of_bonds_in_r2scan": {"O": {"2": 15, "3": 51, "4": 6}, "Ti": {"5": 11, "6": 23, "7": 2}}, "structure_before_relaxing_made_from_the_r2scan_host": {"lattice_angstrom": [[10.487, 0.106, 0.014], [0.114, 10.981, 0.241], [0.017, 0.239, 10.713]], "positions_angstrom": {"O1": [6.76, 10.45, 10.22], "O2": [5.53, 4.83, 2.28], "O3": [4.77, 5.55, 10.15], "O4": [4.25, 8.07, 8.54], "O5": [6.57, 1.28, 1.33], "O6": [2.35, 3.66, 6.35], "O7": [2.44, 10.53, 4.53], "O8": [7.01, 5.62, 9.1], "O9": [0.89, 9.74, 0.11], "O10": [2.96, 9.18, 2.09], "O11": [5.14, 6.14, 7.32], "O12": [2.54, 11.28, 7.85], "O13": [1.26, 11.02, 2.43], "O14": [10.51, 5.24, 1.99], "O15": [5.25, 8.4, 5.93], "O16": [8.03, 5.24, 6.68], "O17": [10.33, 3.77, 10.89], "O18": [1.51, 1.32, -0.18], "O19": [10.34, 4.93, 7.31], "O20": [3.52, 6.74, 1.22], "O21": [10.3, 7.32, 6.8], "O22": [0.78, 2.41, 7.95], "O23": [7.03, 9.34, 4.1], "O24": [3.74, 6.77, 4.85], "O25": [6.07, 3.58, 7.82], "O26": [4.7, 3.18, 0.64], "O27": [0.74, 2.7, 3.22], "O28": [9.84, 6.08, 9.46], "O29": [2.83, 9.12, 6.83], "O30": [0.33, 7.08, 0.6], "O31": [8.21, 10.33, 1.95], "O32": [8.21, 3.77, 2.57], "O33": [4.35, 1.87, 6.59], "O34": [9.52, 1.55, 1.7], "O35": [2.28, 6.34, 6.64], "O36": [9.49, 0.78, 10.05], "O37": [1.32, 7.17, 3.48], "O38": [3.7, 0.89, 0.93], "O39": [1.83, 5.41, 9.43], "O40": [3.73, 10.24, 10.18], "O41": [3.15, 4.97, 3.31], "O42": [10.23, 10.97, 6.58], "O43": [1.46, 1.49, 5.5], "O44": [0.58, 9.13, 5.17], "O45": [6.75, 1.93, 5.93], "O46": [3.51, 2.12, 3.72], "O47": [2.32, 4.02, 0.86], "O48": [6.95, 8.31, 8.52], "O49": [8.75, 9.08, 10.48], "O50": [0.47, 4.95, 4.96], "O51": [6.54, 6.06, 4.81], "O52": [5.69, 9.83, 1.75], "O53": [7.14, 3.56, 0.11], "O54": [5.52, 7.39, 3.0], "O55": [8.14, 7.61, 2.1], "O56": [1.34, 7.93, 8.83], "O57": [5.59, 1.83, 9.49], "O58": [9.43, 2.62, 5.8], "O59": [5.1, 4.12, 5.14], "O60": [5.49, 11.17, 4.68], "O61": [5.88, 7.73, 0.26], "O62": [5.42, 10.62, 7.65], "O63": [3.34, 3.02, 9.01], "O64": [6.24, 2.22, 3.41], "O65": [7.73, 0.83, 7.91], "O66": [9.6, 9.26, 8.29], "O67": [8.37, 7.79, 5.57], "O68": [8.86, 3.25, 8.81], "O69": [8.22, 0.63, 4.18], "O70": [10.38, 9.05, 2.5], "O71": [9.11, 6.4, 3.88], "O72": [7.87, 10.01, 6.6], "Ti73": [10.1, 7.09, 2.41], "Ti74": [6.88, 0.27, 3.06], "Ti75": [0.61, 5.41, 10.81], "Ti76": [2.98, 2.71, 10.76], "Ti77": [8.49, 1.1, 5.98], "Ti78": [5.48, 0.38, 0.22], "Ti79": [4.95, 5.67, 3.89], "Ti80": [7.42, 7.51, 3.91], "Ti81": [9.43, 6.11, 5.74], "Ti82": [3.8, 7.49, 6.71], "Ti83": [4.58, 8.16, 1.65], "Ti84": [1.9, 1.37, 3.67], "Ti85": [1.07, 6.27, 8.04], "Ti86": [3.83, 9.94, 8.34], "Ti87": [7.85, 9.9, 8.75], "Ti88": [0.51, 3.39, 6.18], "Ti89": [1.44, 9.22, 3.44], "Ti90": [6.04, 1.59, 7.64], "Ti91": [1.59, 10.61, 6.23], "Ti92": [5.01, 2.14, 4.78], "Ti93": [0.11, 8.61, 9.93], "Ti94": [6.15, 4.94, 6.49], "Ti95": [5.8, 7.1, 9.22], "Ti96": [2.7, 2.28, 7.46], "Ti97": [3.92, 4.97, 1.14], "Ti98": [9.79, -0.08, 1.13], "Ti99": [6.17, 9.84, 5.77], "Ti100": [9.58, 9.05, 6.4], "Ti101": [9.91, 3.35, 2.09], "Ti102": [5.78, 3.96, 9.72], "Ti103": [6.61, 3.27, 1.87], "Ti104": [2.11, 5.84, 4.5], "Ti105": [8.69, 4.97, 8.52], "Ti106": [7.34, 8.94, 0.95], "Ti107": [10.29, 2.3, 9.58], "As108": [2.47, 10.56, 0.81]}}, "gap_in_hse06_ev": 4.27, "gap_in_r2scan_ev": 3.01, "levels": [{"charges": "+1/0", "above_valence_edge_in_hse06_ev": 3.67, "below_conduction_edge_in_hse06_ev": 0.6, "above_valence_edge_in_r2scan_ev": 2.82}, {"charges": "0/−1", "above_valence_edge_in_hse06_ev": 2.06, "below_conduction_edge_in_hse06_ev": 2.21, "above_valence_edge_in_r2scan_ev": 1.44}, {"charges": "+1/−1", "above_valence_edge_in_hse06_ev": 2.86, "below_conduction_edge_in_hse06_ev": 1.41, "above_valence_edge_in_r2scan_ev": 2.13}], "vertical_levels": [{"from_charge": "0", "to_charge": "+1", "above_valence_edge_in_hse06_ev": 1.51, "below_conduction_edge_in_hse06_ev": 2.76}, {"from_charge": "0", "to_charge": "−1", "above_valence_edge_in_hse06_ev": 3.55, "below_conduction_edge_in_hse06_ev": 0.72}, {"from_charge": "−1", "to_charge": "0", "above_valence_edge_in_hse06_ev": 0.77, "below_conduction_edge_in_hse06_ev": 3.49}], "u_by_charge_in_hse06_ev": {"0": -1.61}, "states_in_hse06": [{"charge": "+1", "unpaired_electrons": 0, "lowest_of_the_charges_tried_at_fermi_levels": "below 2.86 eV", "formation_energy_in_r2scan_ev": 4.6, "correction_included_in_hse06_ev": 0.03, "bonds_of_the_added_As": "O at 1.81, O at 1.81, O at 1.82, O at 1.83, O at 1.86, O at 1.90 Å", "unpaired_electrons_tried_in_either_method": [0], "starts": {"HSE06": 1, "r²SCAN": 7}, "largest_force_ev_per_angstrom": 0.019, "relaxed_positions_of_atoms_that_moved_over_0.15_angstrom": {"O10": [2.95, 9.23, 1.88], "O13": [1.36, 11.04, 2.24], "O18": [1.63, 1.19, -0.28], "O40": [3.57, 10.33, 10.15]}}, {"charge": "0", "unpaired_electrons": 1, "carriers": "on or beside the defect", "formation_energy_in_r2scan_ev": 7.42, "bonds_of_the_added_As": "O at 1.79, O at 1.84, O at 1.86, O at 1.91, O at 2.10 Å", "atoms_with_most_spin": [{"atom": "As108", "spin": 0.33}, {"atom": "O40", "spin": 0.16, "from_the_added_atom_angstrom": 2.1, "bonds": "Ti at 1.83, As at 2.10, Ti at 2.25 Å"}, {"atom": "O9", "spin": 0.11, "from_the_added_atom_angstrom": 1.9, "bonds": "Ti at 1.81, As at 1.91, Ti at 2.20 Å"}, {"atom": "O13", "spin": 0.1, "from_the_added_atom_angstrom": 1.8, "bonds": "As at 1.84, Ti at 2.23, Ti at 2.25, Ti at 2.26 Å"}], "other_minima": [{"uncorrected_energy_over_this_in_hse06_ev": 0.08, "unpaired_electrons": 1}], "unpaired_electrons_tried_in_either_method": [1], "starts": {"HSE06": 2, "r²SCAN": 10}, "largest_force_ev_per_angstrom": 0.013, "relaxed_positions_of_atoms_that_moved_over_0.15_angstrom": {"O10": [3.06, 8.89, 2.59], "O13": [1.4, 11.02, 2.29], "O37": [1.21, 7.09, 3.56], "O40": [3.87, 10.47, 10.07], "Ti83": [4.54, 8.18, 1.81], "As108": [2.37, 10.79, 0.74]}}, {"charge": "−1", "unpaired_electrons": 0, "carriers": "on or beside the defect", "lowest_of_the_charges_tried_at_fermi_levels": "above 2.86 eV", "formation_energy_in_r2scan_ev": 8.86, "correction_included_in_hse06_ev": 0.02, "bonds_of_the_added_As": "O at 1.83, O at 1.86, O at 1.87, O at 2.23 Å", "other_minima": [{"uncorrected_energy_over_this_in_hse06_ev": 0.2, "unpaired_electrons": 0}], "unpaired_electrons_tried_in_either_method": [0, 2], "starts": {"HSE06": 2, "r²SCAN": 18}, "largest_force_ev_per_angstrom": 0.039, "relaxed_positions_of_atoms_that_moved_over_0.15_angstrom": {"O7": [2.31, 10.58, 4.57], "O9": [0.52, 9.73, 0.14], "O10": [3.08, 8.86, 2.69], "O13": [1.4, 11.03, 2.37], "O21": [10.17, 7.29, 6.95], "O36": [9.41, 0.92, 10.14], "O37": [1.22, 7.07, 3.61], "O40": [4.24, 10.55, 9.92], "O44": [0.66, 9.0, 5.33], "O49": [8.6, 8.83, 10.39], "O62": [5.56, 10.67, 7.53], "Ti78": [5.45, 0.31, 0.06], "Ti83": [4.52, 8.19, 1.83], "Ti86": [3.98, 10.02, 8.27], "Ti89": [1.46, 9.11, 3.56], "As108": [2.36, 10.77, 0.84]}}]}